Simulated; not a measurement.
{"formula": "Mg2Ni", "space_group": "P6_222", "property": "optical response and colour of a metal", "method": {"name": "r²SCAN", "program": "dft", "known_error": "In our tests on 21 metals, its reflectance near 633 nm missed the measured one by 4 percentage points in the median, but by 19 to 28 in copper, TiN and AuAl₂, and in an earlier test by 38 in VN."}, "notes": ["The spectrum is that of independent particles, without local fields or spin–orbit coupling. The free electrons' damping isn't calculated, but taken as 0.1 eV. The transitions between bands are smeared by 0.1 eV, and their lifetimes, which would smooth peaks and dips, are left out.", "A reflectance is a flat surface's at normal incidence, and the colour is that of its mirror reflection in daylight. They and ε are means over polarisations. The film is free-standing and has that mean ε, and the sunlight is AM1.5G. The sphere is far smaller than the wavelength, and a value for a range is a mean over photon energy. The dip is the lowest clear local minimum from 390 to 750 nm, and its place is only rough.", "The lowest plasmon is taken as the first energy at which ε₁ rises through zero with an ε₂ under 2, or under 5 if that zero is sharp. The strongest peak of energy loss can lie far higher. Over 8 eV ε₁ often grazes zero, so the plasmon can be many eV wide, and another zero could have counted. Its energy hasn't been tested against measurement."], "values": {"unscreened_plasma_energy_of_free_electrons_eV": 4.04, "least_unscreened_plasma_energy_over_polarisations_eV": 3.67, "polarisation_of_plasmon_and_onset": "along c", "lowest_plasmon_eV": 11.46, "interband_onset_eV": null, "reflectance_percent": {"450 nm": 67, "550 nm": 55, "633 nm": 54, "650 nm": 54}, "permittivity_at_633_nm": {"ε1": -1.4, "ε2": 19}, "dip_in_reflectance": {"wavelength_nm": 630, "reflectance_percent": 54}, "interband_ε2": {"0.5 eV": 81, "0.75 eV": 34, "1 eV": 24, "1.25 eV": 18, "1.5 eV": 18, "2 eV": 19, "3 eV": 13, "5 eV": 3.0}, "plasmonic_quality_−ε1/ε2_at_633_nm": 0.08, "colour_CIELAB": {"L*": 80, "a*": 1, "b*": -8, "C*": 8}, "sunlight_absorbed_by_an_opaque_piece_percent": 33, "daylight_through_a_10_nm_film_percent": 21, "width_of_hyperbolic_range_eV": 0.0, "absorption_of_a_small_sphere_in_water_um2_per_um3": {"400 to 700 nm": 14, "700 to 1350 nm": 6.0}, "mean_interband_ε2_from_800_to_2500_nm": 29}, "structure": {"cell": {"a": 5.152, "c": 13.095}, "sites": [["Mg", "6f", 0.5, 0, 0.1157], ["Mg", "6i", 0.1644, 0.3288, 0], ["Ni", "3b", 0, 0, 0.5], ["Ni", "3d", 0.5, 0, 0.5]], "relaxed_in": "r²SCAN", "starting_structure": "a measured one from the Crystallography Open Database"}, "ground_state": {"method": "r²SCAN", "program": "dft", "energy_above_hull_meV_per_atom": 0, "magnetic_order": "none"}, "notes_on_the_results": {"notes": ["The DFT code found the electrons' ground state again for the spectrum, with its own PAW datasets, at the structure that an earlier build had relaxed. The spectrum's ε₁ includes, at each photon energy, the part from the empty bands above those that are summed, and from the atoms' cores where their datasets allow that.", "The free electrons' plasma energy is 4.04 eV (3.7 across c and 4.7 along c). The plasmon is given for light polarised along c, where the crystal conducts best. That polarisation's ε₁ first rises through zero at 2.10 eV, but with an ε₂ of 15 that is too damped to count as a plasmon. The lowest zero that is sharp, or has little loss, is the plasmon at 11.46 eV.", "Up to 8 eV, the mean ε₂ of the transitions between bands has a local peak of 23 at 2.4 eV. For light polarised along c, the ε₂ of the transitions between bands is already over 1 at 0.3 eV, the lowest energy that is looked at, so no onset is given. A clear window, in which it stays under 1 just above the plasmon, is looked for only where the plasmon lies under 5 eV.", "At 633 nm, depending on the polarisation, it reflects 55% across c and 52% along c, a contrast of 4 points by the unrounded values.", "The absorption of a small sphere of it in water has no strong, clear peak between 0.5 and 5 eV, but rises to 171 μm² per μm³ by 5 eV. The sphere's plasmon needs ε₁ near −3.5 and a small ε₂.", "From 2.10 eV to 2.30 eV, ε₁ is negative for one polarisation and positive for another. But to count as hyperbolic it has to be larger in size than ε₂ in both, and no such range is 0.05 eV wide. Within that stretch it comes nearest at 2.20 eV, where ε is −4.3 + 19i across c and 1.5 + 18i along c."]}, "run_times": {"this_property": ["r²SCAN single point with independent-particle optics (18 atoms, 324 k-points, 122 empty bands, k·p interpolation between the k-points): 3.2 min on 16 vCPUs (Intel Xeon)."]}}